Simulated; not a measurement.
{"formula": "CdO", "space_group": "Fm-3m", "property": "relaxed structure and ground state", "method": {"name": "rev-vdW-DF2", "program": "VASP 6.6.1", "in_general": "The crystal is relaxed with density functional theory in VASP, a plane-wave PAW code, using rev-vdW-DF2, a nonlocal van der Waals functional, with spin. DFT starts from a learned potential's guess (PET-MAD or PET-OMat) where that lies near the starting structure, and from the starting structure too where the guess goes far. A few collinear magnetic orders are tried wherever a moment survives, and the relaxation keeps the starting symmetry unless such an order lowers it. All this is at 0 K, for perfectly ordered crystals, without zero-point energy, spin–orbit coupling or a Hubbard U. VASP gives the energies, forces and stresses, and our own optimiser moves the atoms and the cell, with the stress corrected for the finite cutoff."}, "structure": {"cell": {"a": 4.725}, "sites": [["Cd", "4a", 0, 0, 0], ["O", "4b", 0.5, 0.5, 0.5]], "relaxed_in": "rev-vdW-DF2", "starting_structure": "a measured one from the Crystallography Open Database", "before_relaxation": {"space_group": "Fm-3m", "cell": {"a": 4.696}, "sites": [["Cd", "4a", 0, 0, 0], ["O", "4b", 0.5, 0.5, 0.5]]}}, "values": {"volume_Å3_per_atom": 13.19, "density_g_per_cm3": 8.08, "formation_energy_eV_per_atom": -1.157, "band_gap_eV": 0.0, "magnetic_order": "none"}, "measured": ["Measured at an unlisted temperature: a = 4.696 Å (Zhang, Physics and Chemistry of Minerals, 1999; COD 9006671). The relaxed volume is 1.9% larger."], "notes_on_the_results": {"notes": ["Relaxed CdO: space group Fm-3m, 2 atoms in the primitive cell, 13.19 Å³ per atom, 8.08 g/cm³", "Neighbours: Cd has 6 O at 2.36 Å [CdO₆ octahedron]. O has 6 Cd at 2.36 Å. The shortest Cd–Cd distance is 3.34 Å.", "Formation energy: −1.157 eV per atom, from hcp Cd (space group P6_3/mmc) and O₂ molecules.", "Magnetism: no moments. No lower state came from starting with parallel spins.", "Band gap (rev-vdW-DF2): none, as the valence and conduction bands overlap, by at least 0.45 eV. The density of states at the Fermi level, averaged over about 0.1 eV, is 0.05 per eV per atom."]}, "run_times": {"this_calculation": ["VASP, rev-vdW-DF2 single point, 3 runs (2 atoms, light settings): from 8 s (8×8×8 k-mesh) to 17 s (8×8×8 k-mesh, spin-polarised) on 16 vCPUs (AMD EPYC), summing to 41 s.", "The learned potential PET-OMat, finite-difference Hessian to precondition DFT's relaxation, 2 runs (2 atoms): 8 s each on 4 vCPUs (AMD EPYC).", "VASP, rev-vdW-DF2 relaxation, 2 runs (2 atoms, 3 steps): 27 s (12×12×12 k-mesh) and 34 s (16×16×16 k-mesh) on 16 vCPUs (AMD EPYC).", "VASP, rev-vdW-DF2 single point with band energies (2 atoms, 12×12×12 k-mesh, bands at 534 k-points): 32 s on 16 vCPUs (AMD EPYC).", "Together these used 37 vCPU-minutes."]}}